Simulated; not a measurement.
{"formula": "Ti8C4ON3", "space_group": "R-3m", "property": "Bader charges", "method": {"name": "r²SCAN, with Bader's analysis of the density", "program": "our DFT code", "known_error": "In our tests on over 100 crystals, our DFT code's and VASP's mean charges of an element differed by 0.01 e in the median, and by about 0.3 e at most, in perchlorates, where our DFT code's match a calculation with all the electrons."}, "notes": ["A Bader charge is not an oxidation state: in a salt it's usually smaller, and in an alloy it also counts how the atoms share the space.", "Our own script averages the atoms' charges, and gives any maximum of the density on a bond between two like atoms of a non-metal or metalloid to those atoms.", "Electrons between the atoms, as in an electride, count as an atom's unless the density has a maximum there."], "values": {"mean_charges_e": {"Ti": 1.82, "C": -1.94, "O": -1.44, "N": -1.78}, "mean_basin_volumes_Å3": {"Ti": 7.8, "C": 12.2, "O": 10.8, "N": 11.7}}, "structure": {"cell": {"a": 6.046, "c": 14.905}, "sites": [["Ti", "6c", 0, 0, 0.2507], ["Ti", "18h", 0.1634, 0.8366, 0.0805], ["C", "3a", 0, 0, 0], ["C", "9e", 0.5, 0, 0], ["O", "3b", 0, 0, 0.5], ["N", "9d", 0.5, 0, 0.5]], "relaxed_in": "r²SCAN", "starting_structure": "a calculated one from the Alexandria database"}, "ground_state": {"method": "r²SCAN", "program": "our DFT code", "energy_above_hull_meV_per_atom": 8, "magnetic_order": "none"}, "run_times": {"this_property": ["Our DFT code, r²SCAN single point with Bader charges (16 atoms, 11×11×11 k-mesh): 17 s on 16 vCPUs (AMD EPYC)."]}}